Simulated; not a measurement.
{"material": "amorphous Ge₃₇Si₁₈Se₄₅", "nominal_atomic_percent": {"Ge": 37.0, "Se": 45.0, "Si": 18.0}, "how_its_cells_were_made": "A learned potential (a NEP) cooled 6 melts of about 100 atoms (starting temperature 1200 K) at 0.7 K/ps, under 0.3 GPa, and another, PET-MAD, annealed them. VASP, in r²SCAN+rVV10 without spin, then relaxed each glass's atoms and volume at 0 K. The melts were cooled under a load, which was chosen to bring six trial glasses near their measured densities. So fast a quench leaves more disorder than a real glass has, and the composition may really crystallise or unmix.", "cell": "Number 4 of 6. One cell's values scatter about the glass's.", "atoms_in_the_cell": {"Ge": 37, "Se": 45, "Si": 18}, "structure": {"method": "A learned potential's quench, last relaxed in r²SCAN+rVV10 by our DFT code.", "cubic_cell_side_angstrom": 13.818, "positions_angstrom": {"Ge": [[9.1, 2.37, 3.74], [2.78, 6.85, 1.04], [11.76, 12.8, 2.08], [6.16, 13.22, 8.55], [6.05, 9.62, 2.99], [13.26, 12.94, 8.72], [12.44, 1.66, 10.91], [10.14, 4.82, 12.02], [5.47, 7.15, 8.94], [8.57, 4.79, 0.06], [8.51, 11.14, 10.56], [7.97, 8.1, 2.1], [8.1, 12.59, 0.76], [0.2, 4.08, 0.1], [6.85, 6.02, 10.6], [7.45, 11.13, 8.27], [8.4, 2.18, 9.53], [9.67, 11.21, 2.15], [8.68, 13.11, 12.15], [7.26, 1.15, 11.4], [10.61, 4.72, 8.39], [5.01, 0.14, 10.7], [8.78, 11.78, 6.15], [2.39, 4.93, 8.24], [11.06, 0.04, 12.4], [8.65, 4.57, 9.87], [0.53, 3.39, 2.58], [13.5, 8.95, 1.72], [8.98, 0.47, 5.81], [10.81, 2.29, 9.19], [8.88, 6.44, 3.8], [11.9, 3.29, 12.7], [0.42, 12.21, 12.79], [7.82, 0.87, 2.09], [5.03, 5.64, 0.32], [13.41, 10.26, 8.61], [7.23, 6.81, 0.2]], "Se": [[8.91, 7.88, 7.2], [2.12, 6.57, 6.09], [5.88, 11.55, 0.73], [11.59, 6.78, 12.09], [0.33, 13.28, 6.36], [4.78, 9.47, 6.24], [9.81, 4.64, 2.12], [1.43, 8.46, 3.43], [5.57, 5.81, 7.01], [5.46, 4.39, 11.93], [13.38, 11.16, 3.19], [11.58, 1.86, 3.67], [13.6, 3.34, 6.63], [1.68, 13.1, 9.87], [0.87, 6.37, 13.47], [5.15, 7.12, 3.61], [6.29, 2.59, 6.23], [1.78, 2.73, 12.58], [0.9, 0.0, 0.86], [8.27, 10.45, 4.15], [11.06, 7.9, 4.08], [12.41, 8.0, 7.7], [6.26, 13.77, 3.74], [3.16, 6.99, 9.71], [11.78, 11.79, 13.53], [3.15, 12.13, 3.38], [9.76, 9.18, 0.9], [4.42, 13.05, 6.88], [1.56, 9.88, 7.25], [2.83, 2.27, 5.5], [2.62, 4.89, 2.7], [5.87, 4.18, 2.17], [10.75, 1.69, 0.29], [0.35, 4.89, 9.81], [10.66, 10.09, 10.65], [6.87, 9.76, 11.67], [4.08, 10.46, 9.87], [0.55, 9.28, 10.65], [4.15, 2.14, 9.15], [13.06, 5.31, 3.55], [10.13, 4.33, 6.06], [4.19, 1.03, 0.8], [11.06, 10.99, 6.31], [11.07, 0.85, 7.17], [1.56, 10.31, 0.33]], "Si": [[10.04, 7.9, 10.91], [1.92, 1.38, 9.09], [1.37, 11.93, 1.95], [11.64, 2.64, 5.77], [10.76, 8.73, 6.11], [4.39, 7.25, 5.68], [6.14, 2.23, 1.05], [0.77, 2.77, 10.55], [10.49, 7.12, 8.7], [7.88, 7.75, 11.92], [5.59, 9.52, 8.39], [4.45, 1.47, 6.84], [4.84, 13.1, 2.13], [1.15, 1.48, 6.85], [2.31, 9.19, 9.24], [1.22, 6.27, 3.89], [7.12, 2.99, 12.95], [7.52, 1.17, 7.56]]}}, "density": {"method": "The volume that VASP's r²SCAN+rVV10 gave after the learned potential's quench.", "known_error": "It was about 4% under the measured density in 32 chalcogenide glasses and films.", "g_per_cm3": 4.25}, "thermal_conductivity": {"method": "Calculated by the harmonic theory of Allen and Feldman, in r²SCAN+rVV10 without spin, by our plane-wave PAW DFT code. That relaxed the cell's atoms again at its volume, to 0.003 eV/Å, and found its force constants by perturbation theory, at 300 eV and Γ. They were interpolated to 4×4×4 wavevectors. The long-ranged forces of the Born charges are left out in this cell, where the filled and empty levels at that k-point, which may be a defect's, lie within 0.5 eV, and the levels there are smeared by 0.05 eV. A mode's diffusivity sums its couplings to the others by the heat flux, and we gave that sum's delta function a Gaussian's standard deviation of 0.49 meV, which is four spacings of the lower half of the modes. The modes have Bose–Einstein statistics, and the structure is frozen at every temperature. Anharmonicity, the long free paths of sound waves, any electrons' heat and a film's interfaces are left out.", "known_error": "It usually reads low, and it failed its check on changes. For about 35 chalcogenide glasses and films at room temperature, it gave a median of about 0.75 of the measured value, and 0.6 to 1.15 for eight in ten. Most bulk selenides read about 0.7, as did Ge₂Sb₂Te₅, the best-measured film, while one laboratory's films and two Te-rich glasses mostly read high. It followed the changes among bulk Ge–Ga–Se glasses, but among like tellurides it did worse than assuming none. Other temperatures are unchecked, and many such glasses soften or crystallise below 600 K.", "at_300_k_w_per_m_k": 0.199, "along_x_y_and_z_at_300_k_w_per_m_k": [0.205, 0.206, 0.187], "by_temperature_w_per_m_k": {"100 K": 0.175, "150 K": 0.188, "200 K": 0.194, "250 K": 0.197, "300 K": 0.199, "400 K": 0.201, "500 K": 0.202, "600 K": 0.202}}, "run_times": ["r²SCAN+rVV10 relaxation, perturbation theory and Allen–Feldman sums in our DFT code (100 atoms): 719 s on 16 vCPUs (AMD EPYC)."]}